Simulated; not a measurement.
{"material": "amorphous Si₈₈B₁₂ oxide", "nominal_atomic_percent": {"B": 4.08, "O": 65.99, "Si": 29.93}, "how_its_cells_were_made": "The learned potential PET-MAD-S 1.6 cooled 6 melts of about 100 atoms (starting temperature 4300 to 4500 K) at 120 K/ps, with its pressure corrected to DFT's, to 45% of their starting temperature, and then to 300 K in a few ps. VASP, in r²SCAN+rVV10 without spin, then relaxed each glass's atoms and volume at 0 K. Springs kept the hot anions from pairing. So fast a quench leaves more disorder than a real glass has, and the composition may really crystallise or unmix.", "cell": "Number 3 of 6. One cell's values scatter about the glass's.", "atoms_in_the_cell": {"B": 4, "O": 66, "Si": 30}, "structure": {"method": "A learned potential's quench, last relaxed in r²SCAN+rVV10 by our DFT code.", "cubic_cell_side_angstrom": 11.359, "positions_angstrom": {"B": [[3.87, 2.53, 5.44], [2.91, 5.73, 1.29], [7.95, 6.63, 6.54], [5.43, 8.13, 9.79]], "O": [[1.96, 9.05, 0.08], [7.9, 1.86, 10.11], [10.17, 0.65, 10.66], [3.99, 10.13, 1.24], [2.92, 4.63, 2.12], [1.53, 2.95, 9.22], [0.41, 8.9, 2.36], [6.19, 4.91, 8.94], [4.55, 0.1, 7.66], [6.36, 11.17, 9.42], [8.45, 6.04, 9.57], [0.54, 9.59, 4.92], [9.61, 9.12, 3.93], [9.71, 9.87, 9.09], [2.03, 0.28, 0.32], [3.64, 4.53, 9.55], [2.81, 2.78, 0.12], [7.13, 9.34, 4.54], [5.64, 5.7, 2.64], [6.26, 8.66, 10.75], [3.48, 3.49, 4.56], [5.28, 4.64, 0.15], [8.53, 0.48, 7.91], [8.89, 9.61, 6.51], [10.83, 9.73, 0.13], [7.11, 8.99, 1.88], [8.19, 5.3, 6.96], [10.78, 2.54, 4.04], [1.09, 8.79, 7.36], [0.2, 5.05, 10.07], [1.12, 1.96, 2.09], [1.36, 6.1, 6.67], [3.97, 1.21, 5.05], [2.29, 5.69, 0.09], [3.06, 10.58, 3.7], [7.13, 7.18, 7.53], [7.06, 6.32, 0.5], [4.16, 2.77, 6.75], [10.2, 2.95, 9.59], [8.45, 7.25, 5.45], [8.25, 10.4, 11.3], [10.65, 6.74, 7.56], [3.51, 6.09, 4.16], [9.46, 5.34, 0.46], [0.22, 7.21, 0.27], [2.27, 10.85, 6.31], [11.01, 10.97, 7.06], [1.47, 7.11, 9.25], [1.16, 4.57, 3.93], [4.01, 2.02, 9.26], [9.99, 4.54, 2.77], [3.54, 6.89, 1.67], [9.49, 2.72, 0.79], [3.71, 1.23, 2.1], [8.78, 7.97, 11.36], [7.5, 4.09, 1.75], [5.09, 8.19, 3.41], [11.23, 4.08, 7.57], [5.6, 10.81, 3.09], [10.95, 11.33, 3.14], [6.35, 1.98, 7.97], [1.45, 1.15, 4.57], [4.89, 6.88, 9.94], [3.74, 10.57, 10.03], [10.49, 5.02, 5.3], [5.1, 8.91, 8.71]], "Si": [[0.36, 1.38, 3.41], [9.42, 2.06, 10.66], [6.25, 9.32, 3.2], [8.5, 6.41, 11.13], [4.11, 11.07, 2.55], [0.52, 8.72, 0.75], [4.75, 1.72, 7.85], [2.98, 3.08, 9.9], [4.47, 6.77, 3.02], [1.07, 6.29, 10.59], [7.53, 9.0, 0.32], [2.41, 1.62, 1.16], [7.31, 1.02, 8.85], [2.76, 4.68, 3.76], [7.43, 5.76, 8.36], [0.85, 10.07, 6.43], [10.96, 4.16, 4.01], [2.71, 0.22, 4.94], [9.52, 10.58, 7.64], [2.93, 10.33, 0.03], [9.73, 10.46, 10.61], [9.12, 4.14, 1.48], [0.13, 3.75, 9.12], [0.86, 7.26, 7.76], [8.55, 8.85, 5.12], [6.34, 5.13, 1.3], [4.94, 10.52, 8.94], [11.19, 5.42, 6.69], [5.0, 5.27, 10.01], [11.06, 9.74, 3.55]]}}, "density": {"method": "The volume that VASP's r²SCAN+rVV10 gave after the learned potential's quench.", "known_error": "It was 4% from the measured density (root mean square) in 45 oxide glasses and dense films.", "g_per_cm3": 2.2}, "thermal_conductivity": {"method": "Calculated by the harmonic theory of Allen and Feldman, in r²SCAN+rVV10 without spin, by our plane-wave PAW DFT code. That relaxed the cell's atoms again at its volume, to 0.003 eV/Å, and found its force constants by perturbation theory, at 500 eV and Γ. They were interpolated to 4×4×4 wavevectors, with the long-ranged forces of the Born charges. A mode's diffusivity sums its couplings to the others by the heat flux, and we gave that sum's delta function a Gaussian's standard deviation of 1.6 meV, which is four spacings of the lower half of the modes. The modes have Bose–Einstein statistics, and the structure is frozen at every temperature. Anharmonicity, the long free paths of sound waves, any electrons' heat and a film's interfaces are left out.", "known_error": "It usually reads low, and it failed its check on films. For about 55 bulk oxide glasses at room temperature, it gave a median 0.8 of the measured value, and 0.65 to 1.1 for eight in ten. About a quarter of those were measured as diffusivities, which we multiplied by our own heat capacities. For 19 oxide and nitride films the median was 0.8 too, but that range was 0.5 to 1.6, and it predicted the changes between one laboratory's films no better than assuming none. In–Zn and In–Ga–Zn oxides read 0.45 to 0.75, and no oxide of Hf or Zr could be checked. Other temperatures are nearly unchecked, and the cold values can be much lower still, as Si₃N₄'s was at 100 K.", "at_300_k_w_per_m_k": 0.839, "along_x_y_and_z_at_300_k_w_per_m_k": [0.75, 0.802, 0.965], "by_temperature_w_per_m_k": {"100 K": 0.419, "150 K": 0.579, "200 K": 0.692, "250 K": 0.775, "300 K": 0.839, "400 K": 0.928, "500 K": 0.985, "600 K": 1.02}}, "dielectric_response": {"method": "Perturbation theory in r²SCAN+rVV10 by our DFT code, on a shifted 2×2×2 mesh, with the ions' part from the harmonic modes at Γ. One soft mode can dominate that part in a cell.", "known_error": "These weren't themselves checked against measurements. In 356 oxide cells both constants were a median 2% above those of a method in VASP, whose static constant erred by about 25% against measured oxides. That one was 1.6 to 1.8 times too high for five of nine films with much La or Zr, and only 0.4 to 0.6 of the four highest measured constants, those of Nb₂O₅, SrTa₂O₆, LaLuO₃ and a bismuth borate.", "electronic_dielectric_constant": 2.14, "static_dielectric_constant": 3.71, "mean_born_charges_e": {"B": 2.15, "O": -1.57, "Si": 3.18}}, "run_times": ["r²SCAN+rVV10 relaxation, perturbation theory with a field and Allen–Feldman sums in our DFT code (100 atoms): 399 s on 16 vCPUs (AMD EPYC)."]}